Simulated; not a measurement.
{"formula": "In3Ga4", "space_group": "I4/mmm", "property": "Bader charges", "method": {"name": "r²SCAN, with Bader's analysis of the density", "program": "our DFT code", "known_error": "In our tests on over 100 crystals, our DFT code's and VASP's mean charges of an element differed by 0.01 e in the median, and by about 0.3 e at most, in perchlorates, where our DFT code's match a calculation with all the electrons."}, "notes": ["Sites are numbered by element in the order of the structure's list, and are given only where an element's atoms differ by 0.05 e or more.", "A Bader charge is not an oxidation state: in a salt it's usually smaller, and in an alloy it also counts how the atoms share the space.", "Our own script averages the atoms' charges, and gives any maximum of the density on a bond between two like atoms of a non-metal or metalloid to those atoms.", "Electrons between the atoms, as in an electride, count as an atom's unless the density has a maximum there."], "values": {"mean_charges_e": {"In": 0.11, "Ga": -0.08}, "charges_of_unlike_sites_e": {"In1": 0.15, "In2": 0.08}, "mean_basin_volumes_Å3": {"In": 24.1, "Ga": 19.6}}, "structure": {"cell": {"a": 3.237, "c": 28.806}, "sites": [["In", "2a", 0, 0, 0], ["In", "4e", 0, 0, 0.2937], ["Ga", "4e", 0, 0, 0.1328], ["Ga", "4e", 0, 0, 0.4249]], "relaxed_in": "r²SCAN", "starting_structure": "a calculated one from the Alexandria database"}, "ground_state": {"method": "r²SCAN", "program": "our DFT code", "energy_above_hull_meV_per_atom": 102, "magnetic_order": "none"}, "run_times": {"this_property": ["Our DFT code, r²SCAN single point with Bader charges (7 atoms, 675 k-points): 17 s on 4 vCPUs (AMD EPYC)."]}}